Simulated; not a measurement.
{"formula": "MgZr5Zn4", "space_group": "P4/mmm", "property": "plasma frequency and Fermi velocity", "method": {"name": "r²SCAN", "program": "The DFT code and BoltzTraP2 26.3.1", "known_error": "In our tests on 28 metals, its plasma frequencies missed the measured ones by 13% in the median and were mostly too high, most of all in the magnets Fe and FeSn, at 1.7 and 2.6 times the measured."}, "notes": ["BoltzTraP2 interpolated the bands from 1834 irreducible k-points. The sums over the Fermi surface are at 300 K, without spin–orbit coupling. The plasma frequency is Drude's, unscreened. All electrons are taken to have one mean free path λ, which isn't calculated. Correlations that make electrons heavier are left out."], "values": {"plasma_frequency_eV": 1.88, "rms_fermi_velocity_1e5_m_per_s": 3.36, "resistivity_times_mean_free_path_1e-16_ohm_m2": 48.9, "lowest_plasma_frequency_eV": 1.73, "highest_plasma_frequency_eV": 1.95, "resistivity_times_mean_free_path_along_best_axis_1e-16_ohm_m2": 45.9, "resistivity_times_mean_free_path_along_worst_axis_1e-16_ohm_m2": 56.4}, "structure": {"cell": {"a": 3.349, "c": 16.966}, "sites": [["Mg", "1a", 0, 0, 0], ["Zr", "1d", 0.5, 0.5, 0.5], ["Zr", "2h", 0.5, 0.5, 0.1113], ["Zr", "2h", 0.5, 0.5, 0.306], ["Zn", "2g", 0, 0, 0.2076], ["Zn", "2g", 0, 0, 0.4029]], "relaxed_in": "r²SCAN", "starting_structure": "a calculated one from the Alexandria database"}, "ground_state": {"method": "r²SCAN", "program": "dft", "energy_above_hull_meV_per_atom": 29, "magnetic_order": "none"}, "notes_on_the_results": {"notes": ["The plasma frequency is 1.95 eV in the ab plane and 1.73 along c, with a root mean square of 1.88. On their own k-mesh, these sums have 0.23 states per eV and atom at the Fermi level.", "The resistivity times λ is 45.9 × 10⁻¹⁶ Ω m² in the ab plane and 56.4 along c, with a harmonic mean of 48.9."]}, "run_times": {"this_property": ["r²SCAN single point with band energies (10 atoms, 288 k-points, bands at 56 k-points): 29 s on 4 vCPUs (Intel Xeon).", "r²SCAN single point with band energies, 8 runs (10 atoms, 288 k-points): from 11 s (bands at 128 k-points) to 40 s (bands at 1,834 k-points) on 16 vCPUs (AMD EPYC), summing to 2.8 min.", "BoltzTraP2, band interpolation and Boltzmann transport, 5 runs (10 atoms): from 4 s (8 bands, 56 irreducible k-points) to 28 s (9 bands, 1,834 irreducible k-points) on 4 vCPUs (AMD EPYC), summing to 48 s.", "Together these used 49 vCPU-minutes."]}}